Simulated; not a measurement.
{"formula": "NiPt8", "space_group": "I4/mmm", "property": "magnetic ground state among collinear orders", "method": {"name": "r²SCAN", "program": "dft", "known_error": "On metals of V to Ni other than oxides and halides in our tests, it told rightly whether a magnet has a net moment or is an antiferromagnet in 82 of 96, made strong magnets' net moments 14% too large on average, and gave moments to 13 of 22 that have no magnetic order. Its competing phases and elements may have used one too. Put on one zero, their energies agreed within 0.13 meV per atom in nine of ten, but about one magnetic run in fifty ended in another state."}, "notes": ["The moments are spins alone, and a site's is that within a sphere whose radius is about 0.4 of its atom's shortest bond.", "A label such as Pt1 counts that element's sites, in the structure's order.", "The values with spin–orbit coupling rest on a further run, with no atom moved and the spins started along c. All the others leave it out.", "Another structure of this formula, one from OQMD in space group I4/mmm too but with its atoms arranged differently, lies 29 meV per atom below the crystal.", "r²SCAN can give a metal moments that are too large, or that the real one lacks, and can choose the wrong order."], "caution": "Some of these results are doubtful; see the notes after them.", "values": {"magnetic_order": "antiferromagnetic", "kind_of_order_is_decided_in_this_method": true, "net_moment_μB_per_formula_unit": 0.0, "site_moments_μB": {"Ni": [1.19, -1.19], "Pt1": [0.18, -0.18], "Pt2": [0.05, -0.05]}, "with_spin_orbit": {"sizes_of_spin_moments_μB": {"Ni": 1.13, "Pt": {"from": 0.02, "to": 0.15}}}, "without_it_on_the_same_k_points": {"sizes_of_spin_moments_μB": {"Ni": 1.18, "Pt": {"from": 0.02, "to": 0.16}}}, "list_of_orders": [{"order": "the ground state's order (spins opposed in none of the Ni–Ni pairs at 2.71 Å and half at 7.21 Å)", "energy_meV_per_magnetic_atom": -73}, {"order": "spins opposed in none of the Ni–Ni pairs at 2.71 Å and all at 7.21 Å", "energy_meV_per_magnetic_atom": -68}, {"order": "spins opposed in half of the Ni–Ni pairs at 2.71 Å and 1/4 at 7.21 Å", "energy_meV_per_magnetic_atom": -44}, {"order": "spins opposed in all of the Ni–Ni pairs at 2.71 Å and half at 7.21 Å", "energy_meV_per_magnetic_atom": -13.7}, {"order": "parallel spins", "energy_meV_per_magnetic_atom": 0}]}, "structure": {"cell": {"a": 10.021, "c": 2.707}, "sites": [["Ni", "2a", 0, 0, 0], ["Pt", "8h", 0.3407, 0.3407, 0], ["Pt", "8i", 0.3313, 0, 0]], "relaxed_in": "r²SCAN", "starting_structure": "a calculated one from the Alexandria database"}, "ground_state": {"method": "r²SCAN", "program": "dft", "energy_above_hull_meV_per_atom": 30}, "notes_on_the_results": {"notes": ["By their coarse meshes of k-points, the list's energies can be several meV off.", "Spins are parallel out to 5.41 Å, and opposed in half of the Ni–Ni pairs at 7.21 Å and in none at 8.12 Å. The spins form alternating (110) layers, 7.1 Å apart.", "This is the lowest state found from seven collinear starts. The list's distances and energies, per Ni, are from rougher runs with fewer k-points, on the structure to which parallel spins first relaxed. With the two compared states relaxed and with the full k-points, this state lies 68 meV per Ni below parallel spins. The list leaves out further states, from +6.4 up.", "Parallel spins gain 15.1 meV per Ni by a distortion that changes the crystal's symmetry, to which an opposed order led, and the comparison allows for that.", "In its magnetic order, a distortion shifts atoms by up to 0.02 Å, which is averaged out in the structure that is given."]}}